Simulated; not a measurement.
{"formula": "AgBiNiF6", "space_group": "P-31c", "property": "band gap", "method": {"name": "HSE06, without phonons or spin–orbit coupling, but for the values that name the coupling", "program": "dft", "known_error": "In our tests on 44 magnetic insulators of 3d metals, HSE06 missed the measured gap, mostly an edge of absorption, by 0.7 eV on average, and was usually too wide."}, "notes": ["HSE06's band edges were sought on its k-mesh, at points where the ground state's bands lie at or near their edges, and where its own levels pointed to a narrower gap. So a place that symmetry doesn't fix is usually taken from those bands, and is only rough.", "Excitations within a partly filled d shell can absorb light far below this gap.", "That is with the moments along c, and is only an estimate, since a magnet's band edges may be other states in the two methods.", "Coordinates of k are in the reciprocal axes of the conventional cell.", "The remaining notes are on the crystal's structure and ground state.", "r²SCAN+U can choose the wrong magnetic order, or give one to a crystal that really has none."], "caution": "The crystal's structure or ground state is in some doubt; see the notes after the results.", "values": {"band_gap_eV": 4.52, "gap_type": "indirect", "valence_top_at": "M", "conduction_bottom_at": "Γ", "least_direct_gap_eV": 4.62, "least_direct_gap_at": "near k = (0, 0, 0.04)", "band_gap_with_spin_orbit_eV": 4.03, "sizes_of_the_largest_moments_within_atomic_spheres_μB": {"Ni": 1.76}}, "structure": {"cell": {"a": 5.795, "c": 9.372}, "sites": [["Ag", "2b", 0, 0, 0], ["Bi", "2c", "1/3", "2/3", 0.25], ["Ni", "2d", "2/3", "1/3", 0.25], ["F", "12i", 0.0341, 0.381, 0.634]], "relaxed_in": "r²SCAN+U (U = 2.4 eV on Ni)", "starting_structure": "a calculated one from the Alexandria database"}, "ground_state": {"method": "r²SCAN+U", "program": "dft", "energy_above_hull_meV_per_atom": 99, "band_gap_eV": 3.2, "band_gap_with_spin_orbit_eV": 2.71, "magnetic_order": "antiferromagnetic", "kind_of_order_is_decided_in_this_method": false}, "notes_on_the_results": {"notes": ["The gap with spin–orbit coupling is HSE06's, less the 0.49 eV that the coupling takes from the gap in r²SCAN+U on this structure.", "The remaining notes are on the crystal's structure and ground state.", "The magnetic order is undecided, since the lowest states are too close to rank with confidence.", "The gap depends on the order: in r²SCAN+U and on the same k-points, another state, with a net moment of 2.0 μB per formula unit, has a gap that is 0.06 eV narrower."]}, "run_times": {"this_property": ["HSE06 single point with band energies (18 atoms, 32 k-points, bands at 3 k-points, spin-polarised): 73 s on 16 vCPUs (AMD EPYC)."]}}